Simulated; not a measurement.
{"formula": "Ba3Ge2B6O16", "space_group": "P-1", "property": "vacancy", "of": {"defect": "B vacancy", "site": ["B", "2i", 0.4604, 0.3044, 0.9729], "charge": 0}, "method": {"name": "r²SCAN supercell, relaxed in a fixed cell", "program": "dft", "known_error": "In 25 pure metals the vacancy's energy was 0.3 eV from the measured one on average and up to 1.1 eV off, and five vacancies other than O's in compounds with a gap were 0.2 to 1.1 eV too low; no alloy or metallic compound was checked, and of magnetic compounds only two oxides, whose O vacancies were 0.3 and 0.9 eV too high."}, "notes": ["It is in a supercell of 108 atoms that repeats every 10.7 Å.", "In the compound the chemical potential of B is at most its element's, and wherever it is lower, the vacancy costs less by as much.", "Only the neutral defect was calculated, though in a crystal with a gap a charged one may cost less.", "An element's sites are numbered in the order in which the structure lists them.", "The remaining notes are on the crystal's structure and ground state.", "The gap in r²SCAN is typically 20 to 30% too narrow, by our tests."], "caution": "Some of these results are doubtful; see the notes after them.", "values": {"formation_energy_with_its_atom_put_in_its_element_eV": 8.83, "the_same_with_no_atom_moved_eV": 10.83, "element_as": "α-rhombohedral B (space group R-3m)", "change_of_net_moment_muB": 1.0}, "structure": {"cell": {"a": 5.107, "b": 7.649, "c": 8.636, "alpha": 77.4, "beta": 77.34, "gamma": 88.23}, "sites": [["Ba", "1a", 0, 0, 0], ["Ba", "2i", 0.1185, 0.5788, 0.7406], ["Ge", "2i", 0.2708, 0.1696, 0.558], ["B", "2i", 0.3093, 0.7559, 0.2948], ["B", "2i", 0.4604, 0.3044, 0.9729], ["B", "2i", 0.4702, 0.0918, 0.2464], ["O", "2i", 0.0178, 0.7178, 0.3717], ["O", "2i", 0.1944, 0.3221, 0.9956], ["O", "2i", 0.2673, 0.1765, 0.3556], ["O", "2i", 0.2899, 0.9555, 0.6783], ["O", "2i", 0.3668, 0.9392, 0.2034], ["O", "2i", 0.3707, 0.6333, 0.1805], ["O", "2i", 0.4129, 0.7749, 0.9027], ["O", "2i", 0.4604, 0.7031, 0.4261]], "relaxed_in": "r²SCAN", "starting_structure": "a measured one from the Crystallography Open Database"}, "ground_state": {"method": "r²SCAN", "program": "dft", "energy_above_hull_meV_per_atom": 0, "magnetic_order": "none"}, "notes_on_the_results": {"notes": ["Of the sites that DFT relaxed, the cheapest is B2.", "Relaxing moves the nearest atoms: 3 O by between 0.43 Å inwards and 0.11 Å outwards. That counts only the distance from the site, and the whole move is up to 1.00 Å. The distances that shorten by 0.4 Å or more, to under 3.6 Å, are 1 O–O from 2.39 to 1.36 Å, 1 B–O from 3.29 to 2.43 Å, 1 O–O from 3.39 to 2.71 Å, 1 O–O from 3.73 to 3.06 Å and 1 O–O from 4.59 to 3.54 Å.", "The crystal's gap in r²SCAN is 5.08 eV, and the vacancy leaves 4.0 electrons in it, about 0.5 eV above the valence band, and 1.0 empty states in it, about 2.1 eV above the valence band. Further filled levels lie up to about 0.1 eV above the valence band.", "Many real oxides, nitrides and halides trap a hole on one or two anions beside a cation's vacancy, and a functional without exact exchange tends to spread it. So such a vacancy's empty levels may lie much deeper in the gap, and nothing here shows that it is a shallow acceptor.", "A learned potential (PET-OMat) gave DFT its first guesses. It also pushed the atoms around this vacancy to look for other minima, and the lowest that it reached in that way led DFT to a higher form. 14 further starting structures for DFT, on two of the sites, had a new bond between two of the vacancy's anions, or one anion moved into the empty site. One of the first kind gave the lowest form. Such a starting structure might lower another site too. Also relaxed: B2 from a pushed guess, 0.11 eV higher (its largest move is O's 0.83 Å, its shortest new contact is O–O at 1.40 Å and its highest filled level lies about 0.9 eV above the valence band); B2 from a starting structure with an anion in the empty site, 0.40 eV higher (its largest move is O's 1.72 Å, its shortest new contact is O–O at 1.32 Å and its highest filled level lies about 1.1 eV above the valence band); B1 from a pushed guess, 1.01 eV higher (its largest move is O's 0.67 Å and its shortest new contact is O–O at 1.48 Å); B3 from a pushed guess, 1.29 eV higher; B1 from a starting structure with an anion in the empty site, 1.39 eV higher; B1 from a starting structure with an anion in the empty site, 1.64 eV higher; B1 from a starting structure with bonded anions, 1.75 eV higher; B1 from a starting structure with bonded anions, 1.79 eV higher; B2 from a starting structure with bonded anions, 1.82 eV higher; B1 from a starting structure with bonded anions, 1.96 eV higher; B1 from a starting structure with bonded anions, 2.94 eV higher."]}, "run_times": {"this_property": ["The learned potential PET-OMat, relaxations of a supercell with a vacancy (107 atoms, 3 defect positions): 4.3 min on 16 vCPUs (AMD EPYC).", "r²SCAN relaxation in a fixed cell, 41 runs (8 k-points): from 35 s (107 atoms, 8 steps) to 5.4 min (107 atoms, spin-polarised, 14 steps) on 16 vCPUs, summing to 1.7 h.", "r²SCAN single point, 46 runs (107 atoms, spin-polarised): from 29 s (8 k-points) to 3.7 min (18 k-points) on 16 vCPUs, summing to 70 min.", "r²SCAN single point, 2 runs (27 atoms): 49 s (32 k-points) and 1.9 min (72 k-points) on 4 vCPUs (Intel Xeon).", "Together these used 47 vCPU-hours.", "Its runs, timed or not, include those on the perfect crystal, but not any shared ones behind its element's energy."]}}